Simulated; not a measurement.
{"formula": "CsK2PaF8", "space_group": "I-4m2", "property": "band gap", "method": {"name": "HSE06, without phonons or spin–orbit coupling, but for the values that name the coupling", "program": "dft", "known_error": "In our three tests on gaps that end in an empty f level, HSE06 without spin–orbit coupling lay 0 to 1.1 eV above the measured optical gap."}, "notes": ["HSE06's band edges were sought on its k-mesh, at points where the ground state's bands lie at or near their edges, and where its own levels pointed to a narrower gap. So a place that symmetry doesn't fix is usually taken from those bands, and is only rough.", "The change that spin–orbit coupling makes to the gap is from HSE06 made self-consistent with it.", "Coordinates of k are in the reciprocal axes of the conventional cell.", "The remaining notes are on the crystal's structure and ground state.", "Few compounds of Pa have been made, so a missing competing phase is likelier than usual."], "structure": {"cell": {"a": 6.012, "c": 12.647}, "sites": [["Cs", "2a", 0, 0, 0], ["K", "2b", 0, 0, 0.5], ["K", "2c", 0, 0.5, 0.25], ["Pa", "2d", 0, 0.5, 0.75], ["F", "16j", 0.2081, 0.2815, 0.6491]], "relaxed_in": "r²SCAN", "starting_structure": "a calculated one from the Alexandria database"}, "values": {"band_gap_eV": 6.69, "gap_type": "direct", "valence_top_at": "near k = (0.44, 0, 0.06)", "conduction_bottom_at": "near k = (0.44, 0, 0.06)", "least_direct_gap_eV": 6.69, "band_gap_with_spin_orbit_eV": 6.47, "least_direct_gap_with_spin_orbit_eV": 6.47}, "ground_state": {"method": "r²SCAN", "program": "dft", "energy_above_hull_meV_per_atom": 27, "band_gap_eV": 5.02, "band_gap_with_spin_orbit_eV": 4.78, "magnetic_order": "none"}, "notes_on_the_results": {"notes": ["The conduction bands are as low at Γ, to within 0.01 eV."]}, "run_times": {"this_property": ["HSE06 single point with band energies, 2 runs (12 atoms): 35 s (3×3×3 k-mesh, bands at 8 k-points) and 72 s (16 k-points, bands at 3 k-points) on 16 vCPUs (AMD EPYC).", "HSE06+SOC single point with band energies (12 atoms, 16 k-points, bands at 3 k-points): 3.8 min on 16 vCPUs (Intel Xeon).", "Together these used 89 vCPU-minutes."]}}